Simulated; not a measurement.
{"formula": "CsLuFeS3", "space_group": "Cmcm", "property": "Bader charges", "method": {"name": "r²SCAN+rVV10, with Bader's analysis of the density", "program": "our DFT code", "known_error": "In our tests on over 100 crystals, our DFT code's and VASP's mean charges of an element differed by 0.01 e in the median, and by about 0.3 e at most, in perchlorates, where our DFT code's match a calculation with all the electrons."}, "notes": ["A Bader charge is not an oxidation state: in a salt it's usually smaller, and in an alloy it also counts how the atoms share the space.", "Our own script averages the atoms' charges, and gives any maximum of the density on a bond between two like atoms of a non-metal or metalloid to those atoms.", "The remaining notes are on the crystal's structure and ground state.", "r²SCAN's large moments can open a gap in a chalcogenide or pnictide of Fe, Co or Ni that is really a metal, as FeSe is, though a real gap may also be over twice as wide.", "r²SCAN+rVV10 can choose the wrong magnetic order, or give one to a crystal that really has none.", "r²SCAN puts the magnetic metals Cr, Fe and Co too low in energy beside many of their compounds, so this crystal's energy above the hull may be too high."], "structure": {"cell": {"a": 3.919, "b": 15.396, "c": 10.202}, "sites": [["Cs", "4c", 0, 0.2589, 0.25], ["Lu", "4a", 0, 0, 0], ["Fe", "4c", 0, 0.531, 0.25], ["S", "4c", 0, 0.9462, 0.25], ["S", "8f", 0, 0.3878, 0.5605]], "relaxed_in": "r²SCAN+rVV10", "starting_structure": "a calculated one from the Open Quantum Materials Database"}, "values": {"mean_charges_e": {"Cs": 0.82, "Lu": 1.95, "Fe": 0.97, "S": -1.25}, "mean_basin_volumes_Å3": {"Cs": 36.1, "Lu": 13.5, "Fe": 12.4, "S": 30.6}}, "ground_state": {"method": "r²SCAN+rVV10", "program": "our DFT code", "energy_above_hull_meV_per_atom": 25, "magnetic_order": "antiferromagnetic"}, "run_times": {"this_property": ["Our DFT code, r²SCAN+rVV10 single point with Bader charges (24 atoms, 60 k-points, spin-polarised): 67 s on 16 vCPUs (Intel Xeon)."]}}